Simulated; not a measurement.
{"formula": "Na2Te", "space_group": "Fm-3m", "property": "an insulator's gap by GW with its levels iterated, and r²SCAN's screening held", "method": {"name": "evGW₀, starting from the crystal as relaxed in r²SCAN+rVV10", "program": "VASP 6.6.1; our DFT code", "as_run": ["evGW₀, by VASP on top of our DFT code's G₀W₀, on the structure that r²SCAN+rVV10 relaxed in our DFT code, without spin–orbit coupling or phonons. The levels in G are iterated, while the orbitals and the screening stay r²SCAN's."], "by_quantity": ["band gap, least direct gap: evGW₀"], "in_general": "The quasiparticle levels are put back into the Green's function until they reproduce themselves, while the orbitals and the screening stay r²SCAN's. That suits s and p semiconductors, and fails where r²SCAN's bands are poor. Spin–orbit coupling and phonons are left out. On nine simple solids it missed measured gaps, with phonons' effect removed, by 0.1 eV on average and 0.4 at worst. Our DFT code calculates the first step and VASP the further cycles. Our own scripts extrapolate the first step in plane waves and k-points, add the cycles' change, and interpolate onto denser bands."}, "notes": ["evGW₀, by VASP on top of our DFT code's G₀W₀, on the structure that r²SCAN+rVV10 relaxed in our DFT code, without spin–orbit coupling or phonons. The levels in G are iterated, while the orbitals and the screening stay r²SCAN's.", "Spin–orbit coupling on Te can narrow the gap by tenths of an eV or more where its p or d states form a band edge, above all a degenerate one."], "caution": "Some of these results are doubtful; see the notes after them.", "values": {"band_gap_by_evGW₀_in_eV": 4.24, "least_direct_gap_by_evGW₀_in_eV": 4.24}, "structure": {"cell": {"a": 7.239}, "sites": [["Na", "8c", 0.25, 0.25, 0.25], ["Te", "4a", 0, 0, 0]], "relaxed_in": "r²SCAN+rVV10", "starting_structure": "a measured one from the Crystallography Open Database"}, "notes_on_the_results": {"notes": ["Band gap by evGW₀: 4.24 eV, direct, at Γ. Other k-points, in another valley or along a flat band, lie so near an edge in energy that whether the gap is direct is too close to tell.", "Between the two edge states r²SCAN gives a gap of 2.71 eV, one step of GW from it gives 4.01 and evGW₀ gives 4.24.", "One step keeps only the share Z of the correction, 0.78 at the top and 0.82 at the bottom, and iterating the levels restores part of the rest.", "Convergence: the first step is our DFT code's, extrapolated in its k-mesh and basis, with a remainder that is fitted to higher cutoffs in small cells. What the cycles add to it is VASP's, on 27 k-points with the screening cut off at 100 eV. The numerical error is about ±0.09 eV, its largest part from the first step's extrapolations."], "on_the_method": {"caveats": ["The numerical error is about ±0.09 eV, its largest part from the first step's extrapolations."], "uncertainty_of_the_calculation": {"band gap": "0.09 eV"}}}, "run_times": {"this_calculation": ["Our DFT code, G₀W₀@r²SCAN quasiparticle energies with their ground state, 6 runs (3 atoms): from 4 s (2×2×2 k-mesh, 232 bands, 100 eV screening cutoff) to 4.0 min (2×2×2 k-mesh, 1,740 bands, 400 eV screening cutoff) on 4 vCPUs (AMD EPYC), summing to 5.4 min.", "Our DFT code, r²SCAN+rVV10 single point with band energies (3 atoms, 5×5×5 k-mesh, bands at 3 k-points): 2 s on 4 vCPUs (AMD EPYC)."]}}